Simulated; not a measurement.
{"formula": "Fe8Pt", "space_group": "I4/mmm", "property": "surface energy and work function", "of": {"face": "(1 0 0)", "termination": "3 Fe, with Fe2Pt at 1.48 Å beneath it as cut"}, "method": {"name": "r²SCAN on a slab", "program": "dft", "known_error": "In our r²SCAN tests on four faces of Fe and Ni, work functions were 0.25 to 1.0 eV too low, and Fe's mean surface energy matched measurement; other magnets' are untested."}, "notes": ["The slab was started in the crystal's magnetic order, and no other was tried at the face.", "The surface stress is rough: in our test on one face of a metal, it went from 0.8 to 1.9 N/m with the mesh and the thickness.", "The moments are sizes, for each element's outermost atoms, however deep those lie. Each is within a sphere whose radius is about 0.4 of its atom's shortest bond, so a change in that bond at the face changes the value by that alone.", "The cut breaks 63.3 Fe–Fe (2.41 to 2.86 Å) and 7.9 Fe–Pt (2.92 Å) bonds per nm², for the two new faces together.", "The slab is bare and stoichiometric. A learned potential (PET-OMat) chose its cut and starting positions, from which r²SCAN relaxed it. A reconstruction may have been missed, and no other thickness was tried.", "The values leave out spin–orbit coupling.", "The remaining notes are on the crystal's structure and ground state.", "r²SCAN puts the magnetic metals Cr, Fe and Co too low in energy beside many of their compounds, so one that has been made can seem unstable, most of all where that element is among its competing phases.", "r²SCAN can give a metal moments that are too large, or that the real one lacks, and can choose the wrong order."], "caution": "The crystal's structure or ground state is in some doubt; see the notes after the results.", "values": {"surface_energy_J_per_m2": 2.48, "work_function_eV": 3.79, "tensile_surface_stress_averaged_over_directions_N_per_m": 2.7, "outer_atoms_move_out_from_slab_middle_A": {"Fe": -0.04}, "moment_within_spheres_of_topmost_atoms_μB": {"Fe": 3.15, "Pt": 0.51}, "their_moment_within_spheres_in_the_crystal_μB": {"Fe": 2.88, "Pt": 0.55}}, "structure": {"cell": {"a": 8.713, "c": 2.902}, "sites": [["Fe", "8h", 0.3283, 0.3283, 0], ["Fe", "8i", 0.3356, 0, 0], ["Pt", "2a", 0, 0, 0]], "relaxed_in": "r²SCAN", "starting_structure": "a calculated one from the Alexandria database", "slab": {"atoms": 27, "thickness_A": 13.1, "surface_cell": {"a": 2.9, "b": 8.71, "gamma": 90.0}}}, "ground_state": {"method": "r²SCAN", "program": "dft", "energy_above_hull_meV_per_atom": 11, "magnetic_order": "ferromagnetic"}, "notes_on_the_results": {"notes": ["The remaining notes are on the crystal's structure and ground state.", "The crystal lies 11 meV per atom above another structure of this formula, one from our own calculations in space group R-3."]}, "run_times": {"this_property": ["The learned potential PET-OMat, first guess at the structure, which DFT may not use (9 atoms): 8 s on 4 vCPUs (Intel Xeon).", "The learned potential PET-OMat, screening and relaxations of candidate slabs, 3 runs (at most 96 atoms): from 74 s (1 face) to 2.8 min (11 faces) on 16 vCPUs (AMD EPYC), summing to 5.4 min.", "r²SCAN relaxation in a fixed cell (18 atoms, 78 k-points, spin-polarised, cell with vacuum, 5 steps): 5.5 min on 4 vCPUs (Intel Xeon 6975P-C).", "r²SCAN relaxation in a fixed cell (27 atoms, 65 k-points, spin-polarised, cell with vacuum, 5 steps): 57 s on 16 vCPUs (AMD EPYC).", "r²SCAN relaxation in a fixed cell (36 atoms, 39 k-points, spin-polarised, cell with vacuum, 5 steps): 8 s on one H100 GPU.", "r²SCAN single point, 4 runs (spin-polarised): from 4.4 min (9 atoms, 1,824 k-points) to 19 min (18 atoms, 171 k-points, cell with vacuum) on 4 vCPUs, summing to 37 min.", "r²SCAN single point, 2 runs (spin-polarised): 75 s (27 atoms, 133 k-points, cell with vacuum) and 76 s (9 atoms, 1,995 k-points) on 16 vCPUs (AMD EPYC).", "Together these used 5.2 vCPU-hours and 8 s of an H100.", "These runs were for 3 cuts of its faces together."]}}